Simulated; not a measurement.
{"formula": "CuGaF5", "space_group": "Immm", "property": "orbital make-up of the electronic states", "method": {"name": "r²SCAN+U (U = 3 eV on Cu), with Löwdin's projections of the states", "program": "our DFT code", "known_error": "In our tests on eleven compounds of Cr to Ni, VASP's U, which acts on other orbitals than our DFT code's, gave the d states 1 to 9 points more of the valence edge, in one made the lowest empty state another band's, and moved the d states' centre up by up to 0.4 eV and the anion's p down by up to 0.6 in the five where those were compared, while another choice of orbitals often changes a share by 10 to 60% of itself."}, "notes": ["Our DFT code projects the states on free atoms' orbitals, made orthogonal by Löwdin's method, and our own script averages over energy, so counts and shares are approximate.", "A shell's centre is the mean energy of the middle 80% of its filled states, over all its element's atoms, and its marks are the means around their 10% and 90% points. Its count includes its share of the bonds, so a formally empty shell has one too.", "What a shell has below the lowest energy that is counted, as in the 2s bands of N, O and F, is left out, so its count can be short.", "Energies are from the valence-band top, and states are counted down to −12 eV, or −17 for Ga 4s. A shell may have gaps between its marks, so its centre is a mean and needn't be a level. Weight in a distant band can pull a mark far out, and the centre too.", "The U lowers the filled states of the shell that it acts on and raises the empty ones, so these figures depend on its size.", "The shares of the highest filled and the lowest empty state are means over any states that are degenerate with them. Those within 0.3 eV can differ, since a flatter band nearby can outweigh that state.", "The rest of the states lies in shells that aren't named, such as most elements' outer s, or in no orbital, as between the atoms. Most metals' empty p shells aren't projected on, so their neighbours' counts and shares take in part of that weight.", "The remaining notes are on the crystal's structure and ground state.", "In our tests on five chlorides and bromides, the gap in r²SCAN with a U was up to 1.5 eV too narrow. We have tested no fluoride, whose gap may be several eV too narrow.", "r²SCAN+U can choose the wrong magnetic order, or give one to a crystal that really has none."], "caution": "The crystal's structure or ground state is in some doubt; see the notes after the results.", "structure": {"cell": {"a": 3.695, "b": 6.224, "c": 7.463}, "sites": [["Cu", "2a", 0, 0, 0], ["Ga", "2c", 0.5, 0.5, 0], ["F", "2d", 0.5, 0, 0.5], ["F", "4h", 0, 0.301, 0.5], ["F", "4i", 0, 0, 0.2463]], "relaxed_in": "r²SCAN+U (U = 3 eV on Cu)", "starting_structure": "a calculated one from the Alexandria database"}, "values": {"filled_shells": {"Cu 3d": {"electrons_per_atom": 9.1, "centre_eV": -2.49, "lower_mark_eV": -4.4, "upper_mark_eV": -0.6}, "Ga 4s": {"electrons_per_atom": 0.4, "centre_eV": -6.29, "lower_mark_eV": -7.0, "upper_mark_eV": -3.5}, "Ga 4p": {"electrons_per_atom": 0.5, "centre_eV": -3.88, "lower_mark_eV": -5.7, "upper_mark_eV": -1.7}, "F 2p": {"electrons_per_atom": 5.6, "centre_eV": -2.28, "lower_mark_eV": -4.9, "upper_mark_eV": -0.8}}, "shares_within_0.3_eV_of_the_valence_band_top_percent": {"Cu 3d": 51, "F 2p": 47, "the rest": 1}, "shares_within_0.3_eV_of_the_conduction_band_bottom_percent": {"Cu 3d": 79, "F 2p": 14, "Ga 4s": 1, "the rest": 6}, "shares_of_the_highest_filled_state_percent": {"Cu 3d": 50, "F 2p": 49, "the rest": 1}, "shares_of_the_lowest_empty_state_percent": {"Cu 3d": 79, "F 2p": 12, "Ga 4s": 2, "the rest": 7}}, "ground_state": {"method": "r²SCAN+U", "program": "our DFT code", "energy_above_hull_meV_per_atom": 54, "magnetic_order": "antiferromagnetic"}, "notes_on_the_results": {"notes": ["The remaining notes are on the crystal's structure and ground state.", "The electrons with a U may settle in several states, and this is the lowest that a search found in this cell."]}, "run_times": {"this_property": ["Our DFT code, r²SCAN+U single point with density of states (14 atoms, 100 k-points, 1,296-point k-mesh for the density of states, spin-polarised): 28 s on 16 vCPUs (AMD EPYC)."]}}